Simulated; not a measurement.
{"formula": "Tl2AgZnF6", "space_group": "I4/mmm", "property": "refractive index and optical absorption", "method": {"name": "r²SCAN by independent particles, moved to HSE06's gap, without excitons, local fields, phonons or spin–orbit coupling", "program": "dft", "known_error": "We have no test on magnets, and in our tests on 54 other crystals with direct gaps over 1.2 eV, it missed the refractive index measured below the gap by 3% on average."}, "notes": ["The onsets share the error of HSE06's gap. We have no test on such magnets, and in our tests on 44 magnetic insulators of 3d metals HSE06 missed the measured gap by 0.7 eV on average.", "The remaining notes are on the crystal's structure and ground state.", "r²SCAN can choose the wrong magnetic order, or give one to a crystal that really has none."], "caution": "Some of these results are doubtful; see the notes after them.", "values": {"refractive_index_at_long_wavelengths": 1.96, "electronic_permittivity": 3.85, "refractive_index_at_589_nm": 2.2, "refractive_index_at_589_nm_by_polarisation": {"across c": 2.34, "along c": 1.9}, "birefringence_at_long_wavelengths": 0.25, "birefringence_at_589_nm": 0.479, "abbe_number": null, "onset_of_direct_absorption_at_1_per_μm_eV": 2.31, "onset_above_band_gap_eV": 0.19, "onset_of_direct_absorption_at_10_per_μm_eV": 2.38, "direct_absorption_at_589_nm_per_μm": 0, "efficiency_of_an_ideal_solar_cell_0.5_μm_thick_by_direct_absorption_percent": 14.6}, "structure": {"cell": {"a": 5.886, "c": 8.925}, "sites": [["Tl", "4d", 0, 0.5, 0.25], ["Ag", "2a", 0, 0, 0], ["Zn", "2b", 0, 0, 0.5], ["F", "4e", 0, 0, 0.2808], ["F", "8h", 0.2541, 0.2541, 0]], "relaxed_in": "r²SCAN", "starting_structure": "a calculated one from the Alexandria database"}, "ground_state": {"method": "r²SCAN", "program": "dft", "energy_above_hull_meV_per_atom": 48, "magnetic_order": "antiferromagnetic"}, "notes_on_the_results": {"notes": ["Every transition is moved up by 1.47 eV, which makes the least direct gap 2.31 eV, as in HSE06. The band gap in HSE06 is 2.12 eV, and without phonons nothing is absorbed between the two.", "The transition across r²SCAN's least direct gap is weak: its Kane energy 2|p|²/m is 0.04 eV, as a mean over polarisations (0.06 across c and 0.00 along c). No transition at that point up to 3.0 eV higher has a mean Kane energy of 1 eV. But absorption is strong just above that gap, so the transition across the least direct gap doesn't describe the edge.", "The polarisations' onsets lie close together: their spread, from where one reaches 1 per μm to where all do, is 0.05 eV.", "Up to 9 eV, the mean ε₂, smoothed by 0.1 eV, has peaks of 2.8 at 3.0 eV, 1.7 at 4.0 eV, 3.7 at 7.6 eV and 3.7 at 8.6 eV.", "The mean index rises by 0.1371 from 656 to 486 nm, for an Abbe number of 8.8, which doesn't count, since the crystal absorbs at or near those wavelengths.", "Sunlight (AM1.5G) offers 12.1 mA/cm² above the band gap of 2.12 eV, of which a film 500 nm thick on a mirror, with no reflection at its front, absorbs 8.8 by direct transitions. With only the radiative loss of a perfect absorber with that gap, a film's efficiency would be 14.6%. That is as uncertain as the absorption near the edge.", "The shift exceeds the gap that it corrects, so the strength of the absorption near the edge is uncertain. Where that absorption is strong, the index is uncertain too, even at long wavelengths. In a magnet one shift for all transitions is crude, and those within an ion's own shell, which colour many such crystals, are missing. If p, d or f levels of Tl form a band edge, spin–orbit coupling mixes them, which can brighten a weak or forbidden transition, though not one that parity forbids.", "The order of its spins splits polarisations that the given structure makes alike, so the spread of the onsets is unsure, and the birefringence may owe something to that order.", "The remaining notes are on the crystal's structure and ground state.", "Without a U, the gap in r²SCAN of a compound with moments on an open d shell can be several times too narrow."]}, "run_times": {"this_property": ["HSE06 single point with band energies (20 atoms, 32 k-points, bands at 2 k-points, spin-polarised): 22 s on 16 vCPUs (AMD EPYC).", "r²SCAN single point with independent-particle optics (20 atoms, 216 k-points, 164 bands, k·p interpolation between the k-points, spin-polarised): 89 s on 16 vCPUs (Intel Xeon).", "r²SCAN single point with independent-particle optics (20 atoms, 216 k-points, 1 k-point for the optics, 27 empty bands, spin-polarised): 61 s on 16 vCPUs (Intel Xeon).", "Together these used 46 vCPU-minutes."]}}